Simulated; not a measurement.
{"material": "amorphous SiO₂/largely crystalline HfO₂ with an oxide layer of 75% Mo and 25% Sc", "family": "dipole layers between amorphous silica and largely crystalline hafnia", "design": {"dopant": "Sc", "codopant": "Mo", "share": 75}, "added_cations_1e14_per_cm2": {"Mo": 5.44, "Sc": 1.81}, "method": "Learned potentials made this structure. NEP89 quenched the two films, and PET-MAD relaxed them, and then, with every mass set to 25 u, melted the middle of the stack at 5000 K, held it at 3200 K for 4.5 ps, cooled it to 1400 K in 9 ps and then to 100 K, and relaxed it. r²SCAN at 500 eV (PAW, Γ point, dipole correction) then relaxed it for up to 12 steps, towards 0.12 eV/Å. Atoms tagged 0 stayed where the potentials put them, and those tagged 2 moved as one body. The undoped stacks' and crystalline oxides' values were calculated beforehand in the DFT code, with the same PAW files. A threshold shift is the vacuum step of a blank, which is the same stack with a layer of HfO₂, less this stack's.", "check_against_measurements": "This method missed its check: for six elements, differences between mean shifts were 0.32 V off, where 0.25 was allowed and predicting no change gives 0.44. That supports a large change's direction, and not its size. The other quantities are unchecked. No measured shift was compared for Mo. Measured with Sc alone, in other stacks: −0.05 V for a whole film of its oxide, with fixed charge taken out (Adachi et al., ECS Transactions 11(4), 157, 2007).", "limits": "There is no silicon channel, gate metal or fixed charge, and the layer was put at the interface by hand. The potentials have no explicit long-range electrostatics. PET-MAD's energies favour large dipoles more than r²SCAN's do, so it probably exaggerates differences between layers. The slab's free faces can set its gap. The melt's height is fixed by an assumed volume for each oxide, which the added thickness mostly repeats.", "note": "This is one small glass. Its step scatters from glass to glass by 0.6 to 1.2 V, depending on the layer, so only the mean of many is a prediction. A state's shares are as the DFT code divides it among the atoms, and another division would give other shares.", "zero_of_the_shifts": "The blank only adds HfO₂ to HfO₂, which should shift nothing, yet its vacuum step lies 0.26 ± 0.05 V from that of the stack with no layer, for an unknown cause. So the zero of these shifts is unsure by about that much, and those from the blank were mostly more negative than the measured ones. This layer's mean shift is negative from the blank and positive from the stack with no layer, so the calculation doesn't show which way it moves a threshold.", "threshold_shift_of_all_cells_V": {"mean": -0.142, "standard_error": 0.07, "cells": 127, "mean_from_the_stack_with_no_layer": 0.121}, "r2SCAN": {"vacuum_step_hafnia_less_silica_eV": -1.809, "slab_gap_eV": 1.872, "highest_filled_state_shares": {"O": 0.93, "Si": 0.0, "Hf": 0.03, "Mo": 0.01, "Sc": 0.03}, "lowest_empty_state_shares": {"O": 0.39, "Si": 0.01, "Hf": 0.01, "Mo": 0.59, "Sc": 0.0}, "threshold_shift_V": 1.035, "largest_force_left_eV_per_angstrom": 1.163, "dopants": {"Mo": {"effective_coordination_number": 4.1, "oxygen_bond_angstrom": 1.792, "share_of_its_oxygens_on_Si": 0.09, "share_of_its_oxygens_on_Hf": 0.52}, "Sc": {"effective_coordination_number": 4.63, "oxygen_bond_angstrom": 2.075, "share_of_its_oxygens_on_Si": 0.27, "share_of_its_oxygens_on_Hf": 0.36}}, "Si_O_Si_bridges": 46, "oxygens_on_one_Si": 4, "O_O_bonds": 0}, "structure_from_the_learned_potentials": {"cell_angstrom": [10.5, 10.5, 30.0], "elements": "O O O O O O Si O O O O Si O Si O O O O O O Si Si O O O Si O O Si Si O O Si O O O Si Si O O O Si O Si O Si O O O O O Si Si Si O O Si Si O Si O Si O Si O O O Si O O O Si O O O Hf O O O Hf Hf Hf O O O Hf Hf O O O O O O O O O O O Hf O O Hf O Hf O Hf O O Hf Hf O O Hf O O Hf Hf Hf O O O O O Hf Hf Hf O O O O O O Hf O O O Hf Hf O O Hf Hf O O O O O O O O O O O Mo Mo O Mo O O Sc Mo O O O O Mo O O O Sc O Mo O", "tags": "10001101011011010100010001101011110100110100101110011000110110110010001012112222121121221212222111111221211221212112211222212111121221121112221211111111111111111111111111111", "positions_angstrom": [[10.352, 5.575, 12.587], [0.661, 9.747, 8.045], [6.392, 0.08, 5.78], [7.056, 6.276, 7.67], [9.087, 1.432, 11.757], [6.522, 4.48, 9.492], [3.548, 4.322, 8.292], [0.769, 0.725, 13.012], [1.014, 5.761, 5.422], [1.917, 9.088, 10.426], [4.761, 1.503, 13.685], [2.032, 4.522, 5.721], [4.0, 6.991, 11.418], [6.634, 9.388, 9.843], [0.21, 8.219, 5.927], [8.592, 2.166, 9.332], [8.786, 9.761, 6.77], [3.556, 5.392, 9.476], [6.623, 9.384, 8.194], [3.448, 2.837, 8.939], [7.683, 5.137, 8.6], [4.824, 8.281, 11.84], [4.848, 4.446, 7.322], [6.923, 8.059, 5.844], [3.56, 4.6, 5.069], [10.306, 6.052, 9.381], [4.908, 4.483, 11.572], [0.083, 6.417, 7.833], [1.578, 10.26, 9.337], [8.781, 2.547, 7.794], [7.525, 8.139, 10.446], [2.377, 5.054, 11.876], [0.652, 8.47, 11.232], [10.026, 9.612, 11.32], [0.452, 0.403, 5.666], [0.566, 3.182, 12.235], [10.4, 6.648, 6.223], [6.131, 1.59, 6.347], [0.556, 4.786, 10.061], [8.741, 7.542, 12.832], [1.228, 3.154, 5.272], [0.823, 4.629, 11.683], [7.602, 1.926, 6.906], [0.953, 1.858, 6.233], [0.129, 7.317, 10.277], [5.069, 4.354, 5.716], [8.737, 5.801, 9.597], [6.191, 7.887, 12.606], [7.022, 2.89, 11.411], [2.431, 1.623, 6.842], [10.278, 2.245, 7.287], [0.005, 0.653, 11.602], [7.899, 1.706, 10.72], [3.51, 1.493, 8.035], [5.62, 2.829, 5.395], [5.017, 1.381, 7.501], [7.494, 7.267, 11.853], [6.453, 4.375, 11.117], [8.871, 6.285, 5.737], [3.701, 5.449, 11.09], [0.847, 0.953, 10.193], [7.275, 6.494, 6.078], [7.232, 5.658, 11.739], [10.181, 6.99, 13.336], [2.263, 4.556, 7.333], [8.531, 4.134, 7.662], [7.086, 0.352, 10.372], [10.399, 9.663, 6.599], [6.222, 5.468, 5.323], [3.064, 0.186, 8.844], [0.908, 7.915, 12.736], [7.186, 9.444, 6.659], [7.724, 3.658, 20.547], [4.014, 10.197, 24.919], [3.961, 9.147, 20.981], [9.103, 7.639, 20.717], [9.251, 2.55, 22.917], [7.51, 7.757, 24.873], [7.516, 10.199, 24.921], [5.762, 3.798, 24.501], [5.855, 2.504, 20.727], [7.513, 1.139, 23.396], [7.187, 7.216, 16.284], [7.559, 1.226, 21.246], [4.012, 2.504, 24.868], [7.699, 10.316, 19.579], [4.017, 6.384, 23.395], [9.264, 0.02, 23.107], [0.525, 6.866, 21.14], [4.011, 4.947, 24.927], [6.047, 1.426, 19.094], [2.257, 2.544, 22.916], [0.517, 4.944, 24.931], [9.258, 7.798, 22.916], [5.766, 0.021, 23.104], [5.775, 6.751, 19.275], [6.312, 4.728, 14.976], [9.16, 6.021, 19.491], [2.101, 2.727, 20.837], [8.992, 8.76, 19.004], [7.434, 6.51, 21.266], [5.766, 9.049, 24.493], [5.759, 2.547, 22.913], [3.999, 5.64, 19.19], [7.512, 4.948, 24.931], [9.354, 2.425, 20.705], [4.651, 5.49, 17.24], [0.507, 2.502, 24.872], [9.26, 3.798, 24.506], [5.668, 8.125, 20.798], [5.765, 5.268, 23.111], [3.972, 1.88, 21.218], [7.513, 6.387, 23.401], [4.012, 6.559, 21.198], [10.006, 4.0, 17.933], [2.267, 9.046, 24.494], [0.517, 6.381, 23.399], [5.475, 0.153, 17.663], [5.134, 9.414, 15.822], [2.273, 7.793, 22.909], [7.506, 2.505, 24.874], [4.02, 7.754, 24.867], [9.265, 5.272, 23.119], [2.418, 7.952, 20.855], [4.013, 1.135, 23.394], [0.659, 5.427, 19.089], [1.298, 9.47, 19.943], [5.885, 9.384, 19.196], [0.552, 1.417, 21.318], [0.522, 7.752, 24.866], [0.016, 6.754, 17.419], [2.265, 5.266, 23.109], [9.264, 9.05, 24.499], [2.188, 1.672, 19.09], [7.55, 9.022, 21.127], [0.515, 10.193, 24.924], [7.228, 5.3, 19.535], [9.239, 0.773, 16.891], [0.246, 3.86, 20.483], [2.262, 0.018, 23.105], [0.512, 1.134, 23.398], [2.263, 3.797, 24.501], [3.96, 8.953, 13.094], [5.766, 7.796, 22.909], [7.424, 4.904, 17.509], [2.836, 10.312, 15.051], [2.427, 2.686, 14.764], [1.58, 5.281, 14.711], [2.489, 7.782, 15.87], [0.751, 0.072, 17.36], [9.356, 9.63, 15.878], [4.749, 7.005, 14.925], [10.245, 7.079, 14.974], [3.667, 1.461, 14.965], [1.328, 6.321, 16.021], [2.352, 6.894, 19.147], [5.908, 5.985, 16.016], [4.544, 1.63, 16.535], [2.544, 4.38, 19.796], [9.008, 8.03, 16.805], [1.928, 10.49, 18.623], [7.416, 10.349, 17.442], [5.359, 4.231, 19.844], [9.111, 4.604, 15.185], [7.77, 2.304, 16.657], [8.759, 3.811, 16.647], [1.866, 5.179, 17.299], [9.188, 1.218, 19.051], [10.072, 2.221, 15.79], [0.554, 2.38, 14.003], [3.45, 9.888, 17.974], [3.859, 8.659, 14.905], [5.15, 9.177, 10.534]]}, "structure_after_r2SCAN": {"cell_angstrom": [10.5, 10.5, 30.0], "elements": "O O O O O O Si O O O O Si O Si O O O O O O Si Si O O O Si O O Si Si O O Si O O O Si Si O O O Si O Si O Si O O O O O Si Si Si O O Si Si O Si O Si O Si O O O Si O O O Si O O O Hf O O O Hf Hf Hf O O O Hf Hf O O O O O O O O O O O Hf O O Hf O Hf O Hf O O Hf Hf O O Hf O O Hf Hf Hf O O O O O Hf Hf Hf O O O O O O Hf O O O Hf Hf O O Hf Hf O O O O O O O O O O O Mo Mo O Mo O O Sc Mo O O O O Mo O O O Sc O Mo O", "tags": "10001101011011010100010001101011110100110100101110011000110110110010001012112222121121221212222111111221211221212112211222212111121221121112221211111111111111111111111111111", "positions_angstrom": [[10.289, 5.341, 12.366], [0.661, 9.747, 8.045], [6.392, 0.08, 5.78], [7.056, 6.276, 7.67], [9.254, 1.493, 11.801], [6.533, 4.432, 9.476], [3.548, 4.322, 8.292], [0.819, 0.739, 13.173], [1.014, 5.761, 5.422], [1.921, 8.982, 10.376], [3.68, 1.344, 13.177], [2.032, 4.522, 5.721], [4.32, 6.905, 11.195], [6.708, 9.394, 9.822], [0.21, 8.219, 5.927], [8.639, 2.149, 9.338], [8.786, 9.761, 6.77], [3.534, 5.404, 9.441], [6.623, 9.384, 8.194], [3.448, 2.837, 8.939], [7.683, 5.137, 8.6], [4.904, 8.274, 11.712], [4.848, 4.446, 7.322], [6.923, 8.059, 5.844], [3.56, 4.6, 5.069], [10.304, 6.045, 9.366], [4.855, 4.338, 11.493], [0.083, 6.417, 7.833], [1.604, 10.205, 9.328], [8.781, 2.547, 7.794], [7.492, 8.055, 10.36], [2.397, 5.246, 11.828], [0.665, 8.401, 11.227], [10.151, 9.607, 11.486], [0.452, 0.403, 5.666], [0.865, 3.061, 12.022], [10.4, 6.648, 6.223], [6.131, 1.59, 6.347], [0.658, 4.816, 9.947], [8.762, 7.433, 12.657], [1.228, 3.154, 5.272], [0.955, 4.546, 11.537], [7.602, 1.926, 6.906], [0.953, 1.858, 6.233], [0.02, 7.333, 10.261], [5.069, 4.354, 5.716], [8.748, 5.739, 9.631], [6.247, 7.965, 12.567], [7.088, 2.84, 11.425], [2.431, 1.623, 6.842], [10.278, 2.245, 7.287], [0.166, 0.647, 11.685], [8.027, 1.686, 10.752], [3.51, 1.493, 8.035], [5.62, 2.829, 5.395], [5.017, 1.381, 7.501], [7.451, 7.209, 11.773], [6.424, 4.289, 11.093], [8.871, 6.285, 5.737], [3.76, 5.432, 11.033], [0.933, 0.871, 10.256], [7.275, 6.494, 6.078], [7.12, 5.613, 11.746], [10.125, 6.743, 13.133], [2.263, 4.556, 7.333], [8.531, 4.134, 7.662], [7.274, 0.281, 10.442], [10.399, 9.663, 6.599], [6.222, 5.468, 5.323], [3.064, 0.186, 8.844], [0.917, 7.672, 12.674], [7.186, 9.444, 6.659], [7.21, 3.043, 20.004], [3.505, 9.567, 24.41], [3.487, 8.552, 20.512], [8.586, 7.012, 20.206], [8.741, 1.92, 22.409], [7.001, 7.127, 24.365], [7.007, 9.57, 24.413], [5.252, 3.168, 23.993], [5.347, 1.918, 20.212], [7.004, 0.509, 22.888], [6.77, 6.645, 15.728], [7.031, 0.609, 20.73], [3.503, 1.874, 24.36], [7.186, 9.694, 19.073], [3.507, 5.754, 22.887], [8.754, -0.61, 22.599], [0.04, 6.212, 20.591], [3.502, 4.317, 24.418], [5.488, 0.865, 18.581], [1.747, 1.914, 22.408], [0.007, 4.314, 24.423], [8.749, 7.168, 22.407], [5.256, -0.609, 22.596], [5.248, 6.138, 18.756], [5.988, 4.137, 14.449], [8.646, 5.398, 19.006], [1.603, 2.101, 20.34], [8.493, 8.132, 18.501], [6.91, 5.885, 20.746], [5.257, 8.419, 23.985], [5.25, 1.918, 22.405], [3.491, 5.018, 18.623], [7.002, 4.319, 24.422], [8.832, 1.793, 20.21], [4.25, 4.958, 16.649], [-0.003, 1.872, 24.363], [8.751, 3.169, 23.997], [5.169, 7.509, 20.285], [5.256, 4.638, 22.603], [3.467, 1.258, 20.722], [7.004, 5.757, 22.893], [3.532, 5.957, 20.696], [9.523, 3.46, 17.363], [1.758, 8.416, 23.986], [0.008, 5.751, 22.89], [4.964, -0.395, 17.16], [4.716, 8.704, 15.49], [1.763, 7.163, 22.401], [6.997, 1.876, 24.366], [3.511, 7.125, 24.358], [8.756, 4.642, 22.61], [1.955, 7.357, 20.362], [3.504, 0.505, 22.885], [0.187, 4.839, 18.736], [0.828, 8.894, 19.508], [5.388, 8.788, 18.69], [0.037, 0.795, 20.825], [0.013, 7.122, 24.357], [-0.315, 6.165, 17.096], [1.756, 4.636, 22.6], [8.755, 8.421, 23.99], [1.672, 1.104, 18.558], [7.06, 8.398, 20.629], [0.005, 9.563, 24.416], [6.71, 4.689, 18.995], [8.769, 0.188, 16.422], [-0.283, 3.21, 19.952], [1.752, -0.612, 22.597], [0.003, 0.504, 22.89], [1.753, 3.168, 23.993], [3.812, 8.783, 12.812], [5.257, 7.167, 22.401], [7.024, 4.38, 16.961], [2.261, 9.512, 14.674], [1.76, 2.293, 15.036], [1.178, 4.648, 14.466], [2.239, 7.087, 15.606], [0.249, -0.606, 16.897], [8.857, 9.025, 15.442], [4.348, 6.455, 14.271], [10.06, 6.619, 14.761], [2.718, 0.939, 14.492], [1.042, 5.717, 15.801], [1.904, 6.34, 18.66], [5.47, 5.458, 15.393], [3.896, 0.81, 15.825], [2.056, 3.854, 19.51], [8.622, 7.405, 16.348], [1.436, 9.892, 18.157], [6.9, 9.823, 16.965], [4.851, 3.609, 19.256], [8.829, 3.886, 14.568], [7.274, 1.784, 16.222], [8.287, 3.238, 16.101], [1.535, 4.505, 17.052], [8.703, 0.588, 18.571], [9.589, 1.654, 15.387], [0.133, 2.574, 13.866], [2.963, 9.296, 17.526], [3.426, 8.15, 14.507], [5.213, 9.25, 10.481]]}, "run_times": ["melt and quench of 2 cells with the learned potential PET-MAD, 64 runs (173 atoms): 3,276 to 6,754 s each on 4 vCPUs (AMD EPYC).", "r²SCAN relaxation, 128 runs (173 atoms): 110 to 1,056 s each on 16 vCPUs (AMD EPYC, Intel Xeon).", "HSE06 single point, 4 runs (173 atoms): 512 to 878 s each on 16 vCPUs (AMD EPYC, Intel Xeon)."]}